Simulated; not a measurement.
{"material": "AuSn₂ with Ga on 2 of 16 Sn sites", "family": "alloyed compounds of solder joints and wire bonds", "design": {"compound": "AuSn2", "pad_additive": "none", "pad_percent": 10, "solder_additive": "Ga", "solder_percent": 10}, "formula": "Au4Sn7Ga", "started_from": "a measured structure of the plain compound (Zeitschrift für Naturforschung B 61, 108, 2006; Crystallography Open Database 7209398)", "space_group_of_that_start": "Pbca", "method": "r²SCAN, at 0 K, with the cell and atoms relaxed and without spin–orbit coupling", "check_against_measurements": {"summary": "For plain compounds the change of volume passed its check against diffraction, where differences between two missed by 1.6 percentage points (root mean square, 106 crystals), or 2.1 for those of Fe and Co (19). So did an additive's effect on it in alloys without Fe or Co, missing by 0.8 in 10 series. The heat was compared with calorimetry on 52 crystals, and on 11 additions, whose effects it missed by 3.7 kJ for each mole of atoms, against a bar of 2.5, and the energy above rivals is unchecked.", "properties": {"change of volume": {"bar": "missed, with an error in an additive's effect of 1.01 percentage points in alloys with Fe or Co, the only ones that missed, against a bar of 1 and 1.7 for predicting no change", "least_change_taken_as_resolved": "2.2 percentage points"}, "heat of reaction": {"bar": "missed, with an error in a change of 11 kJ for each mole of atoms, against a bar of 8 and 27 for predicting no change", "least_change_taken_as_resolved": "11.1 kJ/mol of atoms"}}}, "warnings": "The compound is in the lowest of the ordered structures that were tried, which isn't always the one that is known, and it may form only when hot or under pressure. Most measured compounds of Cu, Ni, Fe and Co give out more heat than is calculated, so a positive heat needn't mean that one doesn't form. The rivals are the elements and a list of binary compounds, calculated in the same way, with no solid solutions or ternary compounds. Phonons aren't tested.", "volume_change_on_forming_from_the_solid_elements_percent": 2.13, "heat_of_formation_kJ_per_mole_of_atoms": -15.5, "energy_above_its_rivals_kJ_per_mole_of_atoms": 1.68, "rivals_lowest_mixture_by_shares_of_the_atoms": {"AuGa2": 0.125, "AuSn2": 0.875}, "largest_move_of_an_atom_on_relaxing_angstrom": 0.2, "largest_strain_of_the_cells_shape_percent": 1.9, "passes_the_test_of_stability": true, "test_of_stability": "On relaxing, no atom moves by over 0.6 Å and the cell's shape strains by at most 12%. The crystal also lies at most 5 kJ for each mole of atoms above its rivals, or, if the compound without additives already lies above its own rivals, at most 5 kJ more than that.", "volume_cubic_angstrom_per_atom": 24.025, "density_g_per_cm3": 9.726, "structure_before_relaxing": {"cell_angstrom": [[6.9479, 0.0, 0.0], [0.0, 7.0617, 0.0], [0.0, 0.0, 11.8582]], "symbols": ["Au", "Au", "Au", "Au", "Au", "Au", "Au", "Au", "Sn", "Sn", "Sn", "Sn", "Sn", "Sn", "Sn", "Sn", "Ga", "Ga", "Sn", "Sn", "Sn", "Sn", "Sn", "Sn"], "fractional_positions": [[0.0118, 0.1081, 0.1165], [0.9882, 0.8919, 0.8835], [0.4882, 0.8919, 0.6165], [0.5118, 0.1081, 0.3835], [0.5118, 0.3919, 0.8835], [0.4882, 0.6081, 0.1165], [0.9882, 0.6081, 0.3835], [0.0118, 0.3919, 0.6165], [0.1291, 0.0278, 0.6723], [0.8709, 0.9722, 0.3277], [0.3709, 0.9722, 0.1723], [0.6291, 0.0278, 0.8277], [0.6291, 0.4722, 0.3277], [0.3709, 0.5278, 0.6723], [0.8709, 0.5278, 0.8277], [0.1291, 0.4722, 0.1723], [0.1474, 0.2488, 0.4106], [0.8526, 0.7512, 0.5894], [0.3526, 0.7512, 0.9106], [0.6474, 0.2488, 0.0894], [0.6474, 0.2512, 0.5894], [0.3526, 0.7488, 0.4106], [0.8526, 0.7488, 0.0894], [0.1474, 0.2512, 0.9106]]}, "structure_after_relaxing": {"cell_angstrom": [[6.8114, 0.0371, 0.0397], [0.0379, 7.0374, 0.0206], [0.0671, 0.0341, 12.0296]], "symbols": ["Au", "Au", "Au", "Au", "Au", "Au", "Au", "Au", "Sn", "Sn", "Sn", "Sn", "Sn", "Sn", "Sn", "Sn", "Ga", "Ga", "Sn", "Sn", "Sn", "Sn", "Sn", "Sn"], "fractional_positions": [[0.01138, 0.11143, 0.12304], [0.98862, 0.88857, 0.87696], [0.4972, 0.88533, 0.61554], [0.5028, 0.11467, 0.38446], [0.50878, 0.38623, 0.87966], [0.49122, 0.61377, 0.12034], [0.9892, 0.60336, 0.39094], [0.0108, 0.39664, 0.60906], [0.1074, 0.0183, 0.66281], [0.8926, 0.9817, 0.33719], [0.37751, 0.97824, 0.17843], [0.62249, 0.02176, 0.82157], [0.62699, 0.47441, 0.32723], [0.37301, 0.52559, 0.67277], [0.87391, 0.52587, 0.81746], [0.12609, 0.47413, 0.18254], [0.14781, 0.25763, 0.41882], [0.85219, 0.74237, 0.58118], [0.35526, 0.74531, 0.91641], [0.64474, 0.25469, 0.08359], [0.64634, 0.24533, 0.58365], [0.35366, 0.75467, 0.41635], [0.86245, 0.75424, 0.08392], [0.13755, 0.24576, 0.91608]]}, "additives_sites": "One ordered arrangement, the lowest that the learned potential PET-MAD found on relaxing candidates. It also gave the starting volume.", "unused_percentage": "Where the design's additive is \"none\", nothing is added, and the percentage beside it has no effect.", "run_times": ["search of arrangements with the learned potential PET-MAD (24 atoms): 61 s on 16 vCPUs (AMD EPYC).", "r²SCAN relaxation of the cell (24 atoms): 372 s on 16 vCPUs (AMD EPYC).", "r²SCAN relaxation of the cell (24 atoms): 835 s on 60 vCPUs (Intel Xeon).", "r²SCAN bands in the DFT code (24 atoms): 86 s on 60 vCPUs (Intel Xeon)."]}